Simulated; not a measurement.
{"formula": "La3Re2O10", "space_group": "C2/m", "property": "dielectric response", "method": {"name": "r²SCAN finite displacements for the vibrations and the Born charges, by forces and Berry phases, and HSE06 perturbation theory for the electronic permittivity, at 0 K, in its magnetic order and averaged over that order's domains", "program": "dft", "known_error": "In our tests of this method on magnetic insulators in which HSE06 gave a value, most of them with a U, the electronic permittivity was typically 5% from the measured one (12 crystals, whose mean errors reached 10%), and the static one typically 7% (15, many measured at room temperature, whose mean errors reached 21%), but no tested crystal had a moment on a 4d or 5d metal."}, "notes": ["Perturbation theory here doesn't take r²SCAN with spin, so the electronic permittivity is HSE06's, on the same structure.", "The indices and the reflectance, at normal incidence, hold well below the gap and above the vibrations, and the polarisability is by Clausius and Mossotti's relation. A single permittivity is a mean over directions, and the single index and the reflectance follow from the mean electronic permittivity. The principal indices are listed lowest first, and the birefringence is their spread.", "Tensors have x along a and y in the plane of a and b, and a Born tensor is that of the atom at its site's listed position, with a row for each direction of the field. An element's sites are numbered in the structure's order.", "The listed frequencies are harmonic, at Γ and transverse, with each degenerate set given once. Stability away from Γ wasn't calculated.", "The values leave out spin–orbit coupling.", "The remaining notes are on the crystal's structure and ground state.", "r²SCAN can choose the wrong magnetic order, or give one to a crystal that really has none."], "caution": "Some of these results are doubtful; see the notes after them.", "values": {"static_permittivity": 24.4, "electronic_permittivity": 5.53, "ionic_permittivity": 18.9, "refractive_index": 2.35, "principal_refractive_indices": [2.117, 2.326, 2.589], "birefringence": 0.472, "reflectance_below_the_gap": 0.163, "electronic_polarisability_Å3_per_formula_unit": 28.8, "static_permittivity_tensor": [[21.3, 0, 0.4], [0, 25.5, 0], [0.4, 0, 26.3]], "electronic_permittivity_tensor": [[4.74, 0, 0.71], [0, 5.41, 0], [0.71, 0, 6.44]], "born_charges_e": [{"site": "La1", "mean": 4.69, "tensor": [[5.51, 0, -1.31], [0, 5.91, 0], [-0.29, 0, 2.65]]}, {"site": "La2", "mean": 4.64, "tensor": [[4.01, 0, 0.35], [0, 4.88, 0], [-0.51, 0, 5.03]]}, {"site": "Re", "mean": 5.3, "tensor": [[4.45, 0, -0.03], [0, 6.18, 0], [0.13, 0, 5.26]]}, {"site": "O1", "mean": -2.79, "tensor": [[-3.7, 0, -0.57], [0, -2.24, 0], [-1.48, 0, -2.44]]}, {"site": "O2", "mean": -2.69, "tensor": [[-1.89, 0, 0.47], [0, -2.62, 0], [1.34, 0, -3.55]]}, {"site": "O3", "mean": -1.78, "tensor": [[-2.64, 0, 0.42], [0, -1.03, 0], [0.35, 0, -1.68]]}, {"site": "O4", "mean": -2.51, "tensor": [[-1.49, 0.45, 0.01], [-0.27, -4.06, 0.27], [0.15, 1.61, -1.98]]}], "infrared_active_frequencies_cm-1": [95, 109, 112, 126, 132, 157, 198, 257, 266, 270, 306, 341, 379, 415, 468, 489, 526, 564, 630, 633, 648], "permittivity_that_each_adds": [0.03, 0.39, 1.81, 3.55, 3.43, 2.2, 0.66, 0.69, 1.51, 0.2, 0.71, 0.65, 0.58, 0.69, 0.05, 0.14, 0.2, 0.16, 0.42, 0.56, 0.22], "other_optical_frequencies_cm-1": [72, 95, 113, 134, 170, 179, 236, 239, 259, 302, 348, 364, 428, 455, 475, 502, 540, 602, 628, 636, 794], "highest_polar_longitudinal_frequency_cm-1": 777}, "structure": {"cell": {"a": 7.898, "b": 7.853, "c": 7.134, "beta": 115.21}, "sites": [["La", "2a", 0, 0, 0], ["La", "4h", 0, 0.2581, 0.5], ["Re", "4i", 0.3659, 0, 0.8257], ["O", "4i", 0.0963, 0, 0.7195], ["O", "4i", 0.3289, 0, 0.5294], ["O", "4i", 0.354, 0, 0.096], ["O", "8j", 0.1336, 0.2648, 0.2122]], "relaxed_in": "r²SCAN", "starting_structure": "a measured one from the Crystallography Open Database"}, "ground_state": {"method": "r²SCAN", "program": "dft", "energy_above_hull_meV_per_atom": 0, "magnetic_order": "antiferromagnetic"}, "notes_on_the_results": {"notes": ["Of the 18.9 that the ions add to the mean permittivity, 3.55 comes from the vibration at 126 cm⁻¹ (kinetic energy 59% La, 24% Re and 17% O), 3.43 from that at 132 cm⁻¹ (45% La, 35% O and 20% Re) and 2.20 from that at 157 cm⁻¹ (83% La and 13% O). The lowest vibration that adds 0.1 or more is at 109 cm⁻¹ (94% La), and adds 0.39. The polar vibrations' mean frequency, weighted by what each adds and taken over inverse squares, is 157 cm⁻¹.", "The lowest optical vibration's kinetic energy is 48% O and 45% La, and the highest one's 99% O.", "Where the gap without exact exchange is narrow or closed, as it is here, HSE06's electronic permittivity can be far off.", "The structure's symmetry forbids piezoelectricity.", "For comparison, the crystal was relaxed again and calculated wholly in PBEsol, with a U of 2.5 eV on Re. Its volume there is 2.0% smaller. Its gap on the k-mesh is then 0.49 eV. That gives a mean electronic permittivity of 7.60 and a static one of 29.9, with the lowest vibration at 67 cm⁻¹. That relaxation, and any run in PBEsol with phonons or Berry phases, count in this record's times, but not in its values.", "The remaining notes are on the crystal's structure and ground state.", "In r²SCAN, a gap as narrow as this crystal's is often half the real one, or less."]}, "run_times": {"this_property": ["r²SCAN finite-difference Γ-point phonons with their ground state (30 atoms, 105 k-points, spin-polarised): 1.9 h on 16 vCPUs (AMD EPYC).", "r²SCAN single point with Berry-phase polarisation, 46 runs (30 atoms, 140 k-points, spin-polarised): 34 s to 2.0 min each on 16 vCPUs (AMD EPYC), summing to 73 min.", "HSE06 single point (30 atoms, 24 k-points, spin-polarised): 86 s on 16 vCPUs (AMD EPYC).", "HSE06 DFPT permittivity and Born charges with their ground state (30 atoms, 24 k-points, spin-polarised): 80 min on 32 vCPUs (AMD EPYC).", "PBEsol+U single point, 3 runs (30 atoms, spin-polarised): from 9 s (24 k-points) to 39 s (128 k-points) on 16 vCPUs (AMD EPYC), summing to 75 s.", "PBEsol+U relaxation (30 atoms, 60 k-points, spin-polarised, 7 steps): 33 s on 16 vCPUs (AMD EPYC).", "PBEsol+U single point with band energies, 3 runs (30 atoms, 105 k-points, spin-polarised): from 30 s (bands at 30 k-points) to 61 s (bands at 193 k-points) on 16 vCPUs (AMD EPYC), summing to 2.2 min.", "PBEsol+U DFPT Γ-point phonons, permittivity and Born charges with their ground state (30 atoms, 105 k-points, 192-point k-mesh for the field's response in a reduced basis, spin-polarised): 3.2 h on 32 vCPUs (AMD EPYC).", "Together these used 195 vCPU-hours."]}}